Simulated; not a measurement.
{"formula": "Ca2IrSi", "space_group": "Amm2", "property": "Mössbauer parameters", "of": {"nucleus": "193Ir"}, "method": {"name": "r²SCAN", "program": "dft", "known_error": "These runs use's own PAW data, which differ from the ground state's."}, "notes": ["Spin–orbit coupling is left out, which can move the gradients at and beside Ir. In our tests it moved some heavy elements' by next to nothing, and Bi's in Bi₂Se₃ by over half."], "caution": "The crystal's structure or ground state is in some doubt; see the notes after the results.", "values": {"sites": {"Ir": {"isomer_shift_mm_per_s": 1.53, "quadrupole_splitting_mm_per_s": -2.82, "Vzz_1e21_V_per_m2": -18.2, "asymmetry": 0.07, "Vzz_axis": "along a"}}}, "structure": {"cell": {"a": 4.137, "b": 4.558, "c": 10.235}, "sites": [["Ca", "2a", 0, 0, 0], ["Ca", "2b", 0.5, 0, 0.29], ["Ir", "2a", 0, 0, 0.6955], ["Si", "2b", 0.5, 0, 0.5972]], "relaxed_in": "r²SCAN", "starting_structure": "a calculated one from the Alexandria database"}, "ground_state": {"method": "r²SCAN", "program": "dft", "energy_above_hull_meV_per_atom": 79, "magnetic_order": "none"}, "notes_on_the_results": {"notes": ["The parameters are for atoms at rest. Velocities are for the γ ray of 73 keV. The splitting has the sign of eQVzz, for the ground level's tabulated quadrupole moment Q of +751 mb (Stone, IAEA, INDC(NDS)-0833, 2021).", "By Löwdin's projections in the DFT code, Ir's d orbitals hold 8.29 electrons, and dxy + dx²−y² − (dxz + dyz)/2 − dz² is +0.26, with z along the axis of Vzz. These counts move charge from anions to cations, so they compare only between sites with like neighbours, and to about 0.03 electron. A positive imbalance makes Vzz more positive, but uneven p orbitals, which aren't counted, often outweigh it.", "The isomer shift is against Ir metal, from the density at the nucleus by a straight line that is fitted to the measured shifts of 7 sites. So few sites make the known error itself unsure, and five of them are complex ions, which we calculated in salts of our own choice.", "The remaining notes are on the crystal's structure and ground state.", "Another structure of this formula, one from Alexandria in space group R3m, lies 35 meV per atom below the crystal."]}, "run_times": {"this_property": ["r²SCAN single point with electric field gradients (4 atoms, 10,164 k-points): 3.2 min on 4 vCPUs (Intel Xeon).", "r²SCAN single point with electric field gradients on a coarser k-mesh as a check (4 atoms, 4,000 k-points): 67 s on 4 vCPUs (Intel Xeon).", "r²SCAN single point (4 atoms, 2,160 k-points): 60 s on 4 vCPUs (Intel Xeon).", "Together these used 21 vCPU-minutes."]}}